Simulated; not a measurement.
{"formula": "CsRuH2F8", "space_group": "C2/m", "property": "orbital make-up of the electronic states", "method": {"name": "r²SCAN, with Löwdin's projections of the states", "program": "our DFT code", "known_error": "In our tests on 61 crystals, our DFT code and VASP agreed within 0.05 eV on a centre and 1 point on a share nine times in ten, but another choice of orbitals often changes a share by 10 to 60% of itself, and typically moves a centre by 0.1 eV, or by 0.3 for an early metal's d and 0.7 for a metal's p."}, "notes": ["Our DFT code projects the states on free atoms' orbitals, made orthogonal by Löwdin's method, and our own script averages over energy, so counts and shares are approximate.", "A shell's centre is the mean energy of the middle 80% of its filled states, over all its element's atoms, and its marks are the means around their 10% and 90% points. Its count includes its share of the bonds, so a formally empty shell has one too.", "What a shell has below the lowest energy that is counted, as in the 2s bands of N, O and F, is left out, so its count can be short.", "Energies are from the valence-band top, and states are counted down to −12 eV, or −17 for Cs 5p. A shell may have gaps between its marks, so its centre is a mean and needn't be a level. Weight in a distant band can pull a mark far out, and the centre too.", "The shares of the highest filled and the lowest empty state are means over any states that are degenerate with them. Those within 0.3 eV can differ, since a flatter band nearby can outweigh that state.", "The rest of the states lies in shells that aren't named, such as most elements' outer s, or in no orbital, as between the atoms. Most metals' empty p shells aren't projected on, so their neighbours' counts and shares take in part of that weight.", "The empty d shell of Cs isn't projected on, so the other atoms' shares take in part of that weight.", "These states are calculated without spin–orbit coupling, which would split Cs 5p.", "The remaining notes are on the crystal's structure and ground state.", "r²SCAN can choose the wrong magnetic order, or give one to a crystal that really has none."], "caution": "The crystal's structure or ground state is in some doubt; see the notes after the results.", "structure": {"cell": {"a": 8.898, "b": 5.536, "c": 8.276, "beta": 103.29}, "sites": [["Cs", "2a", 0, 0, 0], ["Ru", "2c", 0, 0, 0.5], ["H", "4i", 0.2977, 0, 0.751], ["F", "4i", 0.2173, 0, 0.5567], ["F", "4i", 0.3204, 0, 0.8692], ["F", "8j", 0.0009, 0.2338, 0.662]], "relaxed_in": "r²SCAN", "starting_structure": "a calculated one from the Alexandria database"}, "values": {"filled_shells": {"Cs 5p": {"electrons_per_atom": 6.0, "centre_eV": -4.93, "lower_mark_eV": -5.4, "upper_mark_eV": -3.8}, "Ru 4d": {"electrons_per_atom": 5.2, "centre_eV": -4.15, "lower_mark_eV": -6.1, "upper_mark_eV": -0.1}, "H 1s": {"electrons_per_atom": 0.2, "centre_eV": -6.34, "lower_mark_eV": -6.7, "upper_mark_eV": -5.3}, "F 2p": {"electrons_per_atom": 5.5, "centre_eV": -2.95, "lower_mark_eV": -5.8, "upper_mark_eV": -1.6}}, "shares_within_0.3_eV_of_the_valence_band_top_percent": {"F 2p": 53, "Ru 4d": 44, "the rest": 2}, "shares_within_0.3_eV_of_the_conduction_band_bottom_percent": {"Ru 4d": 67, "F 2p": 31, "the rest": 2}, "shares_of_the_highest_filled_state_percent": {"F 2p": 53, "Ru 4d": 44, "the rest": 3}, "shares_of_the_lowest_empty_state_percent": {"Ru 4d": 67, "F 2p": 30, "H 1s": 1, "the rest": 2}}, "ground_state": {"method": "r²SCAN", "program": "our DFT code", "energy_above_hull_meV_per_atom": 27, "magnetic_order": "antiferromagnetic"}, "notes_on_the_results": {"notes": ["The highest energy at which Cs 5p holds most of the states is −4.71 eV, and the next band begins 0.10 eV above that.", "The remaining notes are on the crystal's structure and ground state.", "The crystal's relaxation began in space group P-1 with 12 atoms in the primitive cell, and ended within 0.03 Å of the higher symmetry of space group C2/m.", "Without a U, the gap in r²SCAN of a compound with moments on an open d shell can be several times too narrow.", "The ground state leaves out spin–orbit coupling, which is strong on Ru, and can change or remove the moments, and with them the order and any gap."]}, "run_times": {"this_property": ["Our DFT code, r²SCAN single point with density of states (24 atoms, 45 k-points, 539-point k-mesh for the density of states, spin-polarised): 1.8 min on 16 vCPUs (Intel Xeon)."]}}